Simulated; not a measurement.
{"formula": "SrHgF6", "space_group": "R-3m", "property": "Bader charges", "method": {"name": "r²SCAN, with Bader's analysis of the density", "program": "our DFT code", "known_error": "In our tests on over 100 crystals, our DFT code's and VASP's mean charges of an element differed by 0.01 e in the median, and by about 0.3 e at most, in perchlorates, where our DFT code's match a calculation with all the electrons."}, "notes": ["A Bader charge is not an oxidation state: in a salt it's usually smaller, and in an alloy it also counts how the atoms share the space.", "Our own script averages the atoms' charges, and gives any maximum of the density on a bond between two like atoms of a non-metal or metalloid to those atoms.", "The values leave out spin–orbit coupling.", "The remaining notes are on the crystal's structure and ground state.", "r²SCAN can choose the wrong magnetic order, or give one to a crystal that really has none."], "values": {"mean_charges_e": {"Sr": 1.78, "Hg": 1.79, "F": -0.6}, "mean_basin_volumes_Å3": {"Sr": 16.7, "Hg": 14.5, "F": 13.6}}, "structure": {"cell": {"a": 7.335, "c": 7.259}, "sites": [["Sr", "3a", 0, 0, 0], ["Hg", "3b", 0, 0, 0.5], ["F", "18h", 0.1213, 0.8787, 0.6915]], "relaxed_in": "r²SCAN", "starting_structure": "a calculated one from the Alexandria database"}, "ground_state": {"method": "r²SCAN", "program": "our DFT code", "energy_above_hull_meV_per_atom": 55, "magnetic_order": "antiferromagnetic"}, "notes_on_the_results": {"notes": ["The remaining notes are on the crystal's structure and ground state.", "At its size, the gap in r²SCAN is typically 20 to 40% too narrow, by our tests, and can be under half the real one."]}, "run_times": {"this_property": ["Our DFT code, r²SCAN single point with Bader charges (32 atoms, 108 k-points, spin-polarised): 27 s on 16 vCPUs (Intel Xeon)."]}}